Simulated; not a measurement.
{"formula": "Bi3SbAs4", "space_group": "Pm-3m", "property": "band gap", "method": {"name": "HSE06, without phonons or spin–orbit coupling, but for the values that name the coupling", "program": "dft", "known_error": "In our tests HSE06 closed several narrow gaps, of up to 0.3 eV, and an optical one of 0.75 eV. A zero can also be false where the real crystal has a lower symmetry."}, "structure": {"cell": {"a": 5.92}, "sites": [["Bi", "3c", 0, 0.5, 0.5], ["Sb", "1a", 0, 0, 0], ["As", "1b", 0.5, 0.5, 0.5], ["As", "3d", 0.5, 0, 0]], "relaxed_in": "r²SCAN+rVV10", "starting_structure": "a calculated one from the Alexandria database"}, "values": {"band_gap_eV": 0.0, "band_gap_with_spin_orbit_eV": 0.0}, "ground_state": {"method": "r²SCAN+rVV10", "program": "dft", "energy_above_hull_meV_per_atom": 65, "band_gap_eV": 0.0, "band_gap_with_spin_orbit_eV": 0.0, "magnetic_order": "none"}, "notes_on_the_results": {"notes": ["The valence and conduction bands overlap, by at least 0.21 eV.", "When HSE06 is made self-consistent with spin–orbit coupling, any gap is still under 0.05 eV."]}, "run_times": {"this_property": ["HSE06 single point with band energies (8 atoms, 5×5×5 k-mesh, bands at 12 k-points): 29 s on 16 vCPUs (AMD EPYC).", "HSE06+SOC single point with band energies (8 atoms, 5×5×5 k-mesh, bands at 5 k-points): 2.2 min on 32 vCPUs (AMD EPYC).", "Together these used 80 vCPU-minutes."]}}